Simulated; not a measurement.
{"material": "amorphous Ga₂O₃", "defect": "S in place of O", "method": "These results are calculated by density functional theory, in the hybrid HSE06 unless a key names another functional. The film is modelled by 6 periodic cells, with no surface, which were chosen from 8 for a low energy and a wide gap. First the learned potential PET-MAD-S 1.6 quenched them from the melt at about 50 K/ps, with springs to keep hot anions from pairing. r²SCAN then aged each by keeping whichever of over 100 local disturbances lowered it, and r²SCAN+rVV10 relaxed it to zero stress. Plain r²SCAN then relaxed its atoms once more. Each site is a random O atom of a cell. The film only relaxes about the defect, and isn't melted or annealed with it, so an impurity that was there during growth may be bonded otherwise. Our plane-wave PAW DFT code relaxed each charge at fixed volume and spin, first in r²SCAN (500 eV) from distorted starts and from the neighbouring charges' structures, and then in HSE06 (450 eV) from the best of those, at the k-point (¼, ¼, ¼), with Γ too for the band edges. Spin–orbit coupling and zero-point motion are left out. Charged cells have Kumagai and Oba's correction, and vertical levels that of Gake et al., both in our own code, with the film's dielectric constants from perturbation theory in r²SCAN, at Γ in one to three of its cells.", "known_error": "In our tests, mostly on vacancies, H and main-group guests in oxides and nitrides, a site's thermodynamic level in HSE06 moved by 0.05 eV in VASP at the same structures (root mean square), by 0.2 in a cell four times as large, and by 0.2 with 60% more starts, which moved a mean of six sites by 0.1. Most hardly moved, and a few by 1 eV or more. Those starts moved HSE06's vertical levels by 0.4 eV, and formation energies in both HSE06 and r²SCAN by 0.2, apart from two sites in Si₃N₄. Where we compared them, HSE06's gaps of such cells lay from about 1.5 eV under measured ones (SiO₂ and AlN) to about 1 over (Nb₂O₅), so whether a level near an edge is in a real film's gap isn't settled.", "check_against_measurements": "In HSE06, eleven vertical levels in amorphous oxides were 0.9 eV from measured absorption, photoemission and detrapping energies (root mean square), which misses our bar of 0.6, though an absorption also has the attraction that these leave out. The error in a change was 1.2 eV, against 2.1 for predicting none. HSE06's thermodynamic levels in two silicate glasses failed against redox potentials in melts: under 80% of pairs were in order, and changes were worse than predicting none. A melt compensates each charge and these cells don't, and the errors follow the defect's charge, by about 1 eV for each unit.", "definitions": "A level is the Fermi level at which two relaxed charges are equal in energy, whatever barrier lies between them. A vertical level keeps the atoms of its first charge, and has no attraction between electron and hole. Each method's edges are its own highest filled and lowest empty levels of the same cell with nothing added. They can be tail states, and they and the film's own traps can lie on the miscoordinated atoms that a fast quench leaves. U is the level at which a charge gains an electron less that at which it loses one. It is given only at sites where every carrier is on or beside the defect, so its mean needn't be the difference of the mean levels. A carrier counts as spread if under about half of it lies in a sphere of 15 atoms' volume. So small a cell can't hold a shallow, hydrogen-like state. A state with no unpaired electron is spin-restricted. Each method has its own state of each charge, which is the lowest that it found, except that one with a spread carrier has to be 0.7 eV lower to count, and one with a carrier trapped elsewhere 0.5 eV. Charges that weren't tried can be lower, as the film itself can trap further carriers. A bond is any contact within 0.45 Å of the covalent radii's sum that no third atom bridges at over 80°. Formation energies have the Fermi level at the method's own valence edge, and exchange atoms with orthorhombic S₈ and O₂ molecules. They leave out what the glass itself gained, where undoing the defect shows a gain. An atom's spin or share is that in its Voronoi cell.", "charges_tried": ["+2", "+1", "0", "−1"], "site": "5 of 6", "place_angstrom": [5.47, 10.03, 6.07], "bonds_of_the_O_that_was_there_in_r2scan": "Ga at 1.81, Ga at 1.84, Ga at 1.89 Å", "the_host_cells_atoms_by_number_of_bonds_in_r2scan": {"Ga": {"4": 17, "5": 22, "6": 3}, "O": {"2": 1, "3": 54, "4": 8}}, "structure_before_relaxing_made_from_the_r2scan_host": {"lattice_angstrom": [[10.882, 0.037, -0.084], [0.038, 10.499, -0.013], [-0.081, -0.012, 10.532]], "positions_angstrom": {"Ga1": [6.39, 2.27, 8.42], "Ga2": [7.03, 3.82, 4.78], "Ga3": [2.25, 4.35, 4.91], "Ga4": [0.13, 8.71, 8.74], "Ga5": [3.5, 2.39, 10.21], "Ga6": [4.71, 9.32, 2.86], "Ga7": [4.74, 5.57, 3.38], "Ga8": [6.81, 8.85, 5.44], "Ga9": [7.49, 9.39, 2.06], "Ga10": [9.65, 9.71, 4.56], "Ga11": [5.75, 0.45, 0.28], "Ga12": [3.3, 2.16, 6.96], "Ga13": [8.71, 1.4, 6.09], "Ga14": [9.72, 4.22, 1.78], "Ga15": [6.18, 3.78, 1.15], "Ga16": [8.01, 6.52, 3.33], "Ga17": [10.08, 4.19, 5.67], "Ga18": [5.25, 7.58, 8.38], "Ga19": [0.63, 6.13, 3.08], "Ga20": [3.73, 9.44, 6.24], "Ga21": [4.33, 2.37, 3.46], "Ga22": [3.18, 7.29, 1.44], "Ga23": [5.77, 1.2, 5.47], "Ga24": [9.52, 2.74, 8.77], "Ga25": [3.07, 5.84, 9.56], "Ga26": [6.02, 7.25, 0.77], "Ga27": [4.87, 4.76, 6.8], "Ga28": [2.9, 10.19, 8.76], "Ga29": [0.58, 1.2, -0.06], "Ga30": [8.49, 0.08, 9.2], "Ga31": [8.65, 1.69, 1.49], "Ga32": [2.4, 0.4, 1.94], "Ga33": [0.32, 1.85, 3.88], "Ga34": [8.45, 7.88, 9.49], "Ga35": [7.88, 5.08, 9.71], "Ga36": [0.38, 5.89, -0.16], "Ga37": [10.35, 8.97, 1.28], "Ga38": [7.83, 6.4, 6.58], "Ga39": [0.29, 7.05, 6.09], "Ga40": [1.63, 9.01, 3.83], "Ga41": [1.24, 3.59, 8.26], "Ga42": [2.48, 4.13, 1.76], "O43": [3.3, 8.77, 4.62], "O44": [4.2, 0.75, 2.54], "O45": [6.68, 0.57, 9.2], "O46": [1.09, 10.23, 9.18], "O47": [3.31, 4.25, 0.1], "O48": [1.93, 6.86, 0.17], "O49": [6.59, 7.87, 9.62], "O50": [7.78, 3.4, 8.97], "O51": [6.71, 4.86, 6.34], "O52": [6.95, 1.89, 6.66], "O53": [4.81, 3.92, 2.36], "O54": [4.06, 1.87, 5.28], "O55": [8.02, 7.46, 4.92], "O56": [10.19, 2.4, 2.28], "O57": [9.59, 5.05, 0.06], "O58": [0.23, 2.86, 9.76], "O59": [0.67, 10.34, 1.18], "O60": [6.36, 7.61, 6.83], "O61": [7.96, 3.42, 1.56], "O62": [9.43, 1.32, -0.16], "O63": [10.18, 0.94, 4.99], "O64": [4.86, 3.08, 7.71], "O65": [0.5, 3.53, 4.64], "O66": [2.97, 9.03, 2.12], "O67": [3.84, 8.72, 7.99], "O68": [7.64, 7.46, 1.82], "O69": [0.21, 8.63, 5.06], "O70": [11.5, 7.93, 2.47], "O71": [10.33, 7.66, 10.18], "O72": [4.34, 5.92, 8.11], "O73": [3.88, 0.43, 10.1], "O74": [8.68, 3.15, 5.12], "O75": [9.2, 9.07, 8.25], "O76": [1.01, 7.71, 7.57], "O77": [4.12, 4.98, 5.07], "O78": [0.69, 4.83, 1.65], "O79": [2.37, 3.75, 6.66], "O80": [9.24, 1.18, 7.84], "O81": [6.21, 2.33, 4.04], "O82": [9.22, -0.9, 2.78], "O83": [6.7, 5.23, 3.6], "O84": [2.81, 5.82, 2.65], "O85": [6.5, 5.37, 0.25], "O86": [10.45, 3.56, 7.34], "O87": [1.27, 6.02, 4.84], "O88": [5.7, 9.27, 1.15], "O89": [4.94, 7.18, 2.47], "O90": [2.6, 3.2, 3.38], "O91": [2.5, 2.25, 8.68], "O92": [1.51, 0.41, 3.61], "O93": [8.66, 9.34, 0.27], "O94": [6.35, 9.35, 3.68], "O95": [9.68, 5.94, 6.08], "O96": [2.8, 0.35, 7.02], "O97": [7.14, 0.73, 1.64], "O98": [4.34, 7.11, -0.1], "O99": [8.36, 6.29, 8.43], "O100": [9.62, 5.59, 3.08], "O101": [5.41, 2.44, 10.53], "O102": [2.17, 1.97, 0.94], "O103": [1.34, 5.28, 8.9], "O104": [8.18, 10.11, 5.59], "S105": [5.47, 10.03, 6.07]}}, "gap_in_hse06_ev": 3.75, "gap_in_r2scan_ev": 2.52, "levels": [{"charges": "+2/+1", "above_valence_edge_in_hse06_ev": 3.16, "below_conduction_edge_in_hse06_ev": 0.59, "above_valence_edge_in_r2scan_ev": 2.09}, {"charges": "+1/0", "above_valence_edge_in_hse06_ev": 1.7, "below_conduction_edge_in_hse06_ev": 2.05, "above_valence_edge_in_r2scan_ev": 1.0}, {"charges": "0/−1", "above_valence_edge_in_hse06_ev": null, "below_conduction_edge_in_hse06_ev": null, "notes_on_hse06": ["Here there is no value, as a carrier is spread over the cell at charge −1."]}, {"charges": "+2/0", "above_valence_edge_in_hse06_ev": 2.43, "below_conduction_edge_in_hse06_ev": 1.32, "above_valence_edge_in_r2scan_ev": 1.54}], "vertical_levels": [{"from_charge": "+1", "to_charge": "0", "above_valence_edge_in_hse06_ev": 3.35, "below_conduction_edge_in_hse06_ev": 0.4}, {"from_charge": "0", "to_charge": "+1", "above_valence_edge_in_hse06_ev": 0.16, "below_conduction_edge_in_hse06_ev": 3.59}], "u_by_charge_in_hse06_ev": {"+1": -1.46}, "states_in_hse06": [{"charge": "+2", "unpaired_electrons": 0, "carriers": "on or beside the defect", "lowest_of_the_charges_tried_at_fermi_levels": "below 2.43 eV", "formation_energy_in_r2scan_ev": 0.42, "correction_included_in_hse06_ev": 0.73, "bonds_of_the_added_S": "O at 1.70, Ga at 2.68 Å", "new_bonds_between_anions": ["O45–S105 at 1.70 Å"], "unpaired_electrons_tried_in_either_method": [0, 2], "starts": {"HSE06": 1, "r²SCAN": 16}, "largest_force_ev_per_angstrom": 0.014, "relaxed_positions_of_atoms_that_moved_over_0.15_angstrom": {"Ga1": [6.54, 2.59, 7.99], "Ga3": [2.2, 4.2, 4.97], "Ga6": [4.77, 9.02, 3.07], "Ga7": [4.77, 5.6, 3.58], "Ga9": [7.66, 9.33, 1.51], "Ga10": [9.26, 9.56, 4.24], "Ga11": [5.4, 0.6, 1.01], "Ga12": [3.43, 1.91, 6.96], "Ga13": [8.75, 1.5, 5.82], "Ga17": [10.17, 4.37, 5.52], "Ga18": [5.15, 7.72, 8.27], "Ga20": [2.53, 8.83, 6.67], "Ga22": [2.91, 7.33, 1.59], "Ga23": [5.9, 0.93, 5.27], "Ga24": [9.62, 2.82, 8.53], "Ga27": [4.69, 4.76, 6.89], "Ga28": [2.91, 10.35, 8.88], "Ga30": [8.52, 0.16, 8.91], "Ga31": [8.63, 1.73, 1.3], "Ga33": [0.27, 1.74, 3.74], "Ga34": [8.27, 7.94, 9.34], "Ga35": [7.91, 4.99, 9.9], "Ga37": [10.65, 8.84, 1.2], "Ga38": [7.72, 6.14, 6.84], "Ga39": [0.0, 7.16, 5.95], "O43": [2.7, 8.29, 5.0], "O45": [6.7, 0.78, 8.66], "O49": [6.39, 7.81, 9.59], "O51": [6.58, 4.74, 6.49], "O52": [6.98, 2.12, 6.28], "O53": [4.8, 4.06, 2.46], "O54": [4.2, 1.74, 5.31], "O55": [8.02, 8.0, 4.35], "O56": [10.19, 2.38, 2.13], "O58": [0.29, 2.81, 9.57], "O59": [0.81, 10.29, 1.11], "O61": [7.96, 3.47, 1.38], "O62": [9.44, 1.32, -0.34], "O63": [9.92, 0.8, 4.58], "O65": [0.52, 3.31, 4.65], "O66": [3.04, 9.02, 2.38], "O67": [3.49, 8.55, 8.26], "O68": [7.66, 7.37, 1.58], "O69": [-0.1, 8.64, 4.89], "O70": [11.65, 7.85, 2.46], "O73": [3.66, 0.28, 10.51], "O74": [8.78, 3.29, 5.02], "O75": [9.15, 9.04, 8.03], "O76": [0.93, 7.93, 7.34], "O77": [4.0, 5.01, 5.17], "O79": [2.46, 3.56, 6.69], "O80": [9.28, 1.28, 7.57], "O82": [9.28, -1.01, 2.38], "O83": [6.75, 5.29, 3.83], "O86": [10.53, 3.84, 7.25], "O87": [0.89, 5.76, 4.99], "O88": [5.76, 9.25, 1.46], "O89": [5.14, 7.2, 2.83], "O91": [2.64, 2.05, 8.72], "O93": [8.37, 9.48, -0.17], "O94": [5.43, 9.66, 4.64], "O95": [9.37, 6.09, 5.97], "O96": [2.66, 0.15, 7.03], "O98": [4.22, 7.0, 0.3], "O99": [8.32, 6.24, 8.58], "O101": [5.3, 2.34, 10.79], "O104": [7.82, 10.33, 5.36], "S105": [5.57, 10.46, 7.72]}}, {"charge": "+1", "unpaired_electrons": 1, "carriers": "on or beside the defect", "formation_energy_in_r2scan_ev": 2.51, "correction_included_in_hse06_ev": 0.27, "bonds_of_the_added_S": "Ga at 2.45, Ga at 2.63, Ga at 2.66 Å", "atoms_with_most_spin": [{"atom": "S105", "spin": 0.75}, {"atom": "O45", "spin": 0.12, "from_the_added_atom_angstrom": 2.6, "bonds": "Ga at 1.87, Ga at 1.90, Ga at 1.99 Å"}], "other_minima": [{"uncorrected_energy_over_this_in_hse06_ev": 0.08, "unpaired_electrons": 1}], "unpaired_electrons_tried_in_either_method": [1], "starts": {"HSE06": 2, "r²SCAN": 21}, "largest_force_ev_per_angstrom": 0.025, "relaxed_positions_of_atoms_that_moved_over_0.15_angstrom": {"Ga1": [6.48, 2.33, 8.21], "Ga7": [4.79, 5.66, 3.56], "Ga9": [7.67, 9.35, 1.63], "Ga10": [9.27, 9.54, 4.37], "Ga12": [3.36, 1.93, 6.96], "Ga13": [8.69, 1.43, 5.95], "Ga17": [10.13, 4.29, 5.56], "Ga18": [5.16, 7.68, 8.25], "Ga20": [2.52, 8.79, 6.66], "Ga22": [3.12, 7.32, 1.6], "Ga23": [5.82, 0.93, 5.31], "Ga24": [9.59, 2.82, 8.59], "Ga27": [4.69, 4.66, 6.89], "Ga33": [0.23, 1.73, 3.85], "Ga34": [8.33, 7.9, 9.37], "Ga35": [7.92, 4.97, 9.88], "Ga37": [10.52, 8.89, 1.19], "Ga38": [7.71, 6.1, 6.83], "Ga39": [0.01, 7.09, 5.96], "Ga40": [1.46, 9.02, 3.87], "O43": [2.7, 8.3, 4.98], "O45": [6.76, 0.76, 9.25], "O51": [6.57, 4.7, 6.47], "O52": [6.93, 1.99, 6.44], "O53": [4.81, 4.07, 2.47], "O54": [4.12, 1.72, 5.29], "O55": [8.03, 7.94, 4.45], "O60": [6.4, 7.43, 6.73], "O63": [9.95, 0.79, 4.76], "O65": [0.54, 3.32, 4.71], "O66": [2.99, 9.05, 2.31], "O67": [3.42, 8.44, 8.27], "O68": [7.65, 7.41, 1.67], "O69": [-0.09, 8.61, 4.96], "O76": [0.92, 7.9, 7.35], "O79": [2.5, 3.65, 6.69], "O80": [9.23, 1.25, 7.7], "O82": [9.26, -0.94, 2.53], "O83": [6.73, 5.31, 3.83], "O84": [2.76, 5.88, 2.8], "O86": [10.53, 3.77, 7.28], "O87": [0.94, 5.78, 4.96], "O89": [5.0, 7.28, 2.67], "O93": [8.64, 9.35, 0.03], "O94": [5.58, 9.72, 4.4], "O95": [9.39, 6.01, 5.99], "O96": [2.63, 0.12, 7.04], "O98": [4.29, 7.05, 0.15], "O99": [8.32, 6.22, 8.57], "O101": [5.31, 2.44, 10.74], "O104": [7.89, 10.24, 5.47], "S105": [5.44, 10.16, 7.35]}}, {"charge": "0", "unpaired_electrons": 0, "lowest_of_the_charges_tried_at_fermi_levels": "above 2.43 eV", "formation_energy_in_r2scan_ev": 3.51, "bonds_of_the_added_S": "Ga at 2.27, Ga at 2.31, Ga at 2.34 Å", "other_minima": [{"uncorrected_energy_over_this_in_hse06_ev": 0.12, "unpaired_electrons": 0}], "unpaired_electrons_tried_in_either_method": [0], "starts": {"HSE06": 2, "r²SCAN": 11}, "largest_force_ev_per_angstrom": 0.01, "relaxed_positions_of_atoms_that_moved_over_0.15_angstrom": {"Ga1": [6.52, 2.42, 8.19], "Ga3": [2.24, 4.15, 4.95], "Ga4": [0.09, 8.88, 8.68], "Ga6": [4.8, 9.5, 2.72], "Ga7": [4.78, 5.63, 3.56], "Ga8": [6.62, 8.67, 5.46], "Ga9": [7.69, 9.25, 1.4], "Ga10": [9.03, 9.56, 4.24], "Ga11": [5.82, 0.55, 0.19], "Ga12": [3.47, 1.98, 6.92], "Ga13": [8.66, 1.51, 5.92], "Ga16": [7.98, 6.55, 3.17], "Ga17": [10.23, 4.38, 5.53], "Ga18": [4.73, 7.52, 8.5], "Ga20": [2.78, 8.75, 6.67], "Ga22": [3.13, 7.29, 1.7], "Ga23": [6.01, 0.96, 5.08], "Ga24": [9.59, 2.93, 8.56], "Ga25": [2.98, 5.71, 9.81], "Ga27": [4.76, 4.77, 6.9], "Ga28": [2.83, 10.39, 8.85], "Ga30": [8.53, 0.22, 9.02], "Ga33": [0.14, 1.72, 3.83], "Ga34": [7.96, 8.09, 8.76], "Ga35": [7.95, 5.1, 9.93], "Ga36": [0.31, 6.05, -0.32], "Ga37": [10.66, 8.83, 1.21], "Ga38": [7.97, 6.13, 6.84], "Ga39": [0.25, 7.23, 5.91], "Ga40": [1.2, 9.1, 3.94], "Ga42": [2.52, 4.15, 1.91], "O43": [2.11, 8.12, 5.11], "O45": [6.7, 0.76, 9.05], "O46": [0.99, 10.43, 9.1], "O47": [3.27, 4.14, 0.24], "O48": [1.84, 6.54, 0.54], "O49": [6.25, 7.75, 9.44], "O50": [7.86, 3.52, 8.92], "O51": [6.65, 4.88, 6.49], "O52": [6.89, 2.06, 6.39], "O53": [4.83, 4.05, 2.46], "O54": [4.29, 1.71, 5.28], "O55": [7.82, 8.08, 4.16], "O57": [9.72, 5.1, 0.17], "O59": [0.81, 10.27, 1.14], "O60": [7.45, 7.86, 6.92], "O63": [9.73, 0.8, 4.6], "O65": [0.54, 3.2, 4.78], "O66": [3.03, 9.05, 2.34], "O67": [3.22, 8.58, 8.55], "O68": [7.64, 7.34, 1.52], "O69": [-0.37, 8.67, 4.93], "O71": [10.55, 7.88, 10.13], "O72": [4.16, 5.73, 8.34], "O74": [8.75, 3.33, 5.15], "O75": [9.29, 9.29, 8.01], "O76": [0.98, 7.94, 7.41], "O77": [4.12, 4.8, 5.13], "O78": [0.73, 4.59, 2.02], "O79": [2.46, 3.57, 6.68], "O80": [9.2, 1.4, 7.66], "O81": [6.32, 2.4, 3.88], "O82": [9.26, -0.97, 2.33], "O83": [6.73, 5.35, 3.82], "O84": [2.81, 5.83, 2.89], "O86": [10.54, 3.86, 7.28], "O87": [0.95, 5.66, 4.98], "O91": [2.6, 2.13, 8.69], "O93": [8.31, 9.29, -0.32], "O94": [5.53, 9.8, 4.34], "O95": [9.56, 6.09, 5.92], "O96": [2.99, 0.13, 7.02], "O97": [7.21, 0.65, 1.53], "O98": [4.18, 7.03, 0.12], "O99": [8.49, 6.28, 8.64], "O101": [5.37, 2.44, 10.69], "O104": [7.67, 10.34, 5.45], "S105": [4.76, 7.6, 6.19]}}, {"charge": "−1", "unpaired_electrons": 1, "carriers": "some spread over the cell", "bonds_of_the_added_S": "Ga at 2.27, Ga at 2.31, Ga at 2.33 Å", "atoms_with_most_spin": [{"atom": "Ga37", "spin": 0.03, "from_the_added_atom_angstrom": 7.1, "bonds": "O at 1.82, O at 1.87, O at 1.88, O at 1.90 Å"}], "unpaired_electrons_tried_in_either_method": [1], "starts": {"HSE06": 4, "r²SCAN": 15}, "largest_force_ev_per_angstrom": 0.013, "relaxed_positions_of_atoms_that_moved_over_0.15_angstrom": {"Ga1": [6.5, 2.42, 8.2], "Ga3": [2.24, 4.15, 4.94], "Ga4": [0.09, 8.89, 8.67], "Ga6": [4.8, 9.48, 2.72], "Ga7": [4.78, 5.63, 3.56], "Ga8": [6.63, 8.67, 5.46], "Ga9": [7.69, 9.25, 1.4], "Ga10": [9.03, 9.57, 4.24], "Ga12": [3.47, 1.98, 6.91], "Ga13": [8.66, 1.52, 5.93], "Ga16": [7.98, 6.55, 3.17], "Ga17": [10.23, 4.39, 5.53], "Ga18": [4.72, 7.53, 8.52], "Ga20": [2.77, 8.75, 6.67], "Ga22": [3.11, 7.29, 1.69], "Ga23": [6.01, 0.96, 5.09], "Ga24": [9.58, 2.94, 8.57], "Ga25": [2.97, 5.71, 9.81], "Ga27": [4.76, 4.78, 6.89], "Ga28": [2.82, 10.41, 8.85], "Ga30": [8.52, 0.22, 9.02], "Ga33": [0.15, 1.73, 3.83], "Ga34": [7.96, 8.1, 8.76], "Ga35": [7.95, 5.11, 9.93], "Ga36": [0.29, 6.05, -0.34], "Ga37": [10.65, 8.84, 1.2], "Ga38": [7.97, 6.13, 6.83], "Ga39": [0.26, 7.23, 5.9], "Ga40": [1.21, 9.1, 3.92], "Ga42": [2.51, 4.13, 1.9], "O43": [2.12, 8.13, 5.1], "O45": [6.69, 0.76, 9.04], "O46": [0.98, 10.44, 9.09], "O47": [3.27, 4.15, 0.23], "O48": [1.83, 6.55, 0.52], "O49": [6.25, 7.75, 9.44], "O51": [6.64, 4.88, 6.49], "O52": [6.88, 2.07, 6.4], "O53": [4.82, 4.04, 2.45], "O54": [4.29, 1.7, 5.28], "O55": [7.82, 8.08, 4.16], "O57": [9.71, 5.1, 0.17], "O59": [0.82, 10.28, 1.13], "O60": [7.45, 7.87, 6.92], "O63": [9.74, 0.81, 4.61], "O65": [0.53, 3.21, 4.77], "O66": [3.02, 9.05, 2.34], "O67": [3.22, 8.59, 8.55], "O68": [7.64, 7.34, 1.53], "O69": [-0.36, 8.68, 4.92], "O71": [10.55, 7.89, 10.11], "O72": [4.15, 5.74, 8.34], "O74": [8.75, 3.33, 5.14], "O75": [9.28, 9.29, 8.01], "O76": [0.98, 7.96, 7.4], "O77": [4.11, 4.81, 5.13], "O78": [0.72, 4.59, 2.01], "O79": [2.44, 3.56, 6.68], "O80": [9.2, 1.4, 7.67], "O81": [6.32, 2.39, 3.88], "O82": [9.26, -0.95, 2.33], "O83": [6.72, 5.35, 3.81], "O84": [2.81, 5.82, 2.88], "O86": [10.53, 3.86, 7.28], "O87": [0.96, 5.67, 4.98], "O91": [2.6, 2.12, 8.69], "O93": [8.31, 9.29, -0.32], "O94": [5.53, 9.8, 4.35], "O95": [9.56, 6.1, 5.92], "O96": [2.97, 0.13, 7.01], "O98": [4.17, 7.03, 0.12], "O99": [8.5, 6.29, 8.64], "O101": [5.37, 2.44, 10.68], "O104": [7.67, 10.34, 5.45], "S105": [4.76, 7.61, 6.21]}}]}